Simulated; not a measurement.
{"formula": "C14H16O3", "space_group": "P2_1/m", "property": "effective masses", "method": {"name": "r²SCAN+rVV10 without spin–orbit coupling or phonons, as the bare bands' conductivity masses, averaged over each edge's carriers at 300 K", "program": "The DFT code and BoltzTraP2 26.3.1"}, "notes": ["A carrier's mass is the harmonic mean over directions.", "The distance to the next band is the least at one k-point, among the states within 0.1 eV of the edge.", "A density-of-states mass gives the effective density of states at 300 K, and can lie under the conductivity mass where a band isn't parabolic.", "Values are capped at 50 mₑ. A heavier mass is only rough, and the interpolation's noise can make it far too light.", "Coordinates of k are in the reciprocal axes of the conventional cell.", "The remaining notes are on the crystal's structure and ground state.", "In a crystal of molecules, the gap in r²SCAN+rVV10 was typically 35 to 45% narrower than by G₀W₀ in our tests."], "values": {"electron_mass_mₑ": 12, "electron_masses_by_direction_mₑ": {"along b": 7.3, "at 26° from a": 14, "at 7° from [101]": 22}, "electron_density_of_states_mass_mₑ": 7.7, "effective_density_of_conduction_states_at_300_K_per_cm3": 5.4e+20, "conduction_bottom_at": "zone-boundary point k = (0.5, 0, −0.5)", "distance_to_the_next_conduction_band_eV": 0.09, "hole_mass_mₑ": 9.5, "hole_masses_by_direction_mₑ": {"along b": 3.9, "along a": 18, "normal to the ab plane": "over 50"}, "hole_density_of_states_mass_mₑ": 7.3, "effective_density_of_valence_states_at_300_K_per_cm3": 5e+20, "valence_top_at": "zone-boundary point k = (0, 0, 0.5)", "distance_to_the_next_valence_band_eV": 0.15}, "structure": {"cell": {"a": 6.44, "b": 6.536, "c": 13.557, "beta": 97.91}, "sites": [["C", "2e", 0.0571, 0.25, 0.1644], ["C", "2e", 0.0753, 0.25, 0.5943], ["C", "2e", 0.0748, 0.25, 0.2735], ["C", "2e", 0.0915, 0.25, 0.495], ["C", "2e", 0.1353, 0.25, 0.761], ["C", "2e", 0.2143, 0.25, 0.0054], ["C", "2e", 0.2613, 0.25, 0.1186], ["C", "2e", 0.6956, 0.25, 0.5668], ["C", "2e", 0.7101, 0.25, 0.4648], ["C", "2e", 0.8826, 0.25, 0.63], ["C", "2e", 0.903, 0.25, 0.4278], ["C", "2e", 0.9044, 0.25, 0.3214], ["C", "4f", 0.3889, 0.0575, 0.1522], ["H", "2e", 0.231, 0.25, 0.315], ["H", "2e", 0.243, 0.25, 0.4692], ["H", "2e", 0.3625, 0.25, 0.9745], ["H", "2e", 0.5469, 0.25, 0.5956], ["H", "2e", 0.5678, 0.25, 0.4116], ["H", "2e", 0.752, 0.25, 0.2754], ["H", "4f", 0.1256, 0.1141, 0.9784], ["H", "4f", 0.1793, 0.1113, 0.8036], ["H", "4f", 0.304, 0.5803, 0.1248], ["H", "4f", 0.4248, 0.0448, 0.2331], ["H", "4f", 0.4634, 0.5641, 0.8789], ["O", "2e", 0.2334, 0.25, 0.6721], ["O", "2e", 0.8854, 0.25, 0.1119], ["O", "2e", 0.9127, 0.25, 0.7308]], "relaxed_in": "r²SCAN+rVV10", "starting_structure": "a measured one from the Crystallography Open Database"}, "ground_state": {"method": "r²SCAN+rVV10", "program": "dft", "energy_above_hull_meV_per_atom": 194, "magnetic_order": "none"}, "notes_on_the_results": {"notes": ["Holes, whose edge lies at the zone-boundary point k = (0, 0, 0.5): 3.87 mₑ along b, 17.5 along a and 2900 normal to the ab plane, with a harmonic mean of 9.50. Their density-of-states mass, with all bands and valleys, is 7.32 mₑ. At the edge's own wavevector, the next band lies 0.32 eV lower. Among the states within 0.1 eV of the edge, that vertical distance falls to about 0.15 eV."], "on_the_method": {"known_error": "We have no test on crystals of molecules or on bands as narrow as its electrons' and holes', whose masses depend strongly on the functional, and whose real carriers often hop as small polarons."}}, "run_times": {"this_property": ["r²SCAN+rVV10 single point with band energies, 6 runs (66 atoms, 18 k-points): from 7 s (bands at 1 k-point) to 81 s (bands at 320 k-points) on 16 vCPUs (Intel Xeon), summing to 4.3 min.", "BoltzTraP2, band interpolation and Boltzmann transport (66 atoms, 4 bands, 365 irreducible k-points): 4 s on 4 vCPUs (AMD EPYC).", "Together these used 69 vCPU-minutes."]}}